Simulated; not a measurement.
{"formula": "Cd2GeP4", "space_group": "Pnma", "property": "point defect", "of": {"defect": "N on P's site", "site": ["P", "4c", 0.0959, 0.25, 0.4168]}, "method": {"name": "HSE06 supercell at one k-point, with the atoms held where r²SCAN left them after a search in PBEsol, and corrected for its size", "program": "VASP 6.6.1, with our DFT code for the band gap and the permittivities, and pydefect 0.10.1 for the correction"}, "notes": ["An electron that might trap itself beside it wasn't sought. Only the nearest neighbours are listed, so longer bonds may be left out."], "values": {"host_band_gap_eV": 1.26, "stable_charges": [0], "transition_levels": []}, "structure": {"cell": {"a": 7.056, "b": 7.043, "c": 12.35}, "sites": [["Cd", "8d", 0.0914, 0.0185, 0.1331], ["Ge", "4c", 0.418, 0.25, 0.9206], ["P", "4c", 0.0959, 0.25, 0.4168], ["P", "4c", 0.0992, 0.25, 0.9621], ["P", "8d", 0.0433, 0.5151, 0.6708]], "relaxed_in": "r²SCAN", "starting_structure": "a guess, made by putting other elements into another crystal's structure, and relaxing or resizing it with learned potentials"}, "ground_state": {"method": "r²SCAN", "program": "our DFT code", "energy_above_hull_meV_per_atom": 31, "magnetic_order": "none"}, "notes_on_the_results": {"notes": ["Charges from +2 to −2 were calculated, in a supercell of 56 atoms whose images lie 10.0 Å apart. There, at one mean-value k-point, away from Γ, VASP relaxed 20 defect structures with PBEsol, and then, with r²SCAN, the best at each charge that the defect held. A relaxation stops, often at its first step in the second functional, once it is predicted to gain under 4 meV more in the first or 8 meV in the second, and that gain is counted. One that runs out of steps may have up to 50 meV left. The size correction (after Kumagai and Oba) uses a static permittivity of 13.5 to 15.4 by axis. Of three sites it is on the one that is lowest at a charge of 0, by 0.12 and 0.29 eV in PBEsol. Its other charges were started only there, and on another site its levels may differ.", "VASP then ran HSE06 on two of the defect's structures and on the perfect cell, with the atoms held. Those are the states that were stable in r²SCAN or might become so, and the hybrid hasn't tested any other charge. The valence-band top is the perfect cell's highest level, moved by r²SCAN's step from its k-point to the true top, and the gap of 1.3 eV is HSE06's by our DFT code.", "The defect is neutral at every Fermi level, with no level found in the gap. No positive state was found to be stable in the gap. No negative state was found to be stable in the gap (though the crossing (0/−2) lies only 0.34 eV inside the conduction band).", "Counting from the valence-band top, the study from r²SCAN's energies, in the same gap, has no level in the gap.", "At a charge of 0, it has 2 P at 1.78 Å and 1 Ge at 1.99 Å, where P had 2 P at 2.21 Å and 1 Ge at 2.37 Å, and lies 0.5 Å off the site.", "The remaining notes are on the crystal's structure and ground state.", "At its size, the gap in r²SCAN is typically 20 to 40% too narrow, by our tests, and can be under half the real one."], "on_the_method": {"known_error": "This sort of defect wasn't checked systematically, but donors' levels deeper than 0.1 eV were 0.3 eV from measured ones on average, and anion vacancies' 0.5 eV."}}, "run_times": {"this_property": ["Our DFT code, r²SCAN single point (28 atoms, 18 k-points): 19 s on 4 vCPUs (AMD EPYC).", "Our DFT code, HSE06 single point with band energies (28 atoms, 24 k-points, bands at 6 k-points): 4.4 min on 32 vCPUs (AMD EPYC).", "Our DFT code, r²SCAN single point with band energies (28 atoms, 32 k-points, bands at 4 k-points): 36 s on 4 vCPUs (AMD EPYC).", "Our DFT code, r²SCAN DFPT Γ-point phonons, permittivity and Born charges with their ground state (28 atoms, 48 k-points, 320-point k-mesh for the density and further k-points of its own for the field's response): 7.6 min on 16 vCPUs (AMD EPYC).", "pydefect, finite-size charge corrections, 19 runs: 2 s each on 4 vCPUs (Intel Xeon), summing to 38 s.", "Its runs, timed or not, include those on the perfect crystal, and the semilocal search for the defect's structures."]}}